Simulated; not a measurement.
{"material": "amorphous Zn₄₉Ga₂₅Zr₂₀In₆ oxide", "family": "amorphous oxide semiconductors", "design": {"base": "Zn", "second": "In", "second_percent": 6, "third": "Ga", "third_percent": 25, "fourth": "Zr", "fourth_percent": 20}, "nominal_atomic_percent": {"Ga": 10.62, "In": 2.55, "O": 57.54, "Zn": 20.81, "Zr": 8.49}, "method": "One cell of this glass, which learned potentials quenched from the melt and DFT then relaxed. One cell's values scatter about the glass's. Springs kept the hot anions from pairing. So fast a quench leaves more disorder than a real glass has, and the composition may really crystallise or unmix. VASP then calculated the cells in r²SCAN+rVV10 at one k-point, without spin. A cell counts as relaxed if no force is over 0.15 eV/Å. A learned potential proposes how the ions follow a strain or a field, and directions in which it slides are pinned. That can leave one cell's modulus a fifth too high. The moduli are Voigt's averages, an upper bound. Neighbours are counted within 1.32 times the cation's usual distance to its three nearest anions, and their means are over the cations. The mean bond length averages each kind of bond's median. The formation energy is from the elements' crystals and molecules, whose runs had their own cutoff and k-meshes, with no correction. The electrons' responses are plain r²SCAN's. ε∞ is from our DFT code, by perturbation theory on a 3×3×3 mesh, with the cells as VASP had relaxed them. The ions' part of κ is VASP's, with Born charges from a finite field at one k-point. The spectrum is VASP's, of independent electrons on a 3×3×3 mesh, with the empty bands raised by HSE06's shift. Tauc's line is fitted where α is 30,000 to 200,000 per cm, and no gap is given where it ends well below the cells' lowest transitions. The index is at 633 nm, from our DFT code's ε∞, with that spectrum's dispersion.", "check_against_measurements": {"summary": "Against measurements on dense films and bulk glasses of oxides and oxynitrides, this method's mean error, and its root-mean-square error in a change, were: density 1% low and 5% (45 cases); Young's modulus 18% low and 21% (29 cases); index 1% high and 3% (34 cases); dielectric constant κ 3% low and 37% (76 cases); Tauc gap 13% low and 23% (31 cases, and 1 with no value). Over amorphous materials of all sorts, they were 1% high and 2% for 50 bond lengths, and 1% high and 13% for 53 coordination numbers. No formation energy or thermal conductivity was compared. Those cases had ε∞ from VASP's finite field at one k-point, so the index and κ with our DFT code's ε∞ haven't been compared with measurements.", "properties": {"density": {"bar": "met", "least_change_taken_as_resolved": "12%"}, "Young's modulus": {"bar": "missed, with an error in a change of 21% (23% among films), against a bar of 11% and 64% for predicting no change", "least_change_taken_as_resolved": "26%"}, "refractive index": {"bar": "missed, with an error in a change of 4.1% among films, against a bar of 3.5% and 19% for predicting no change", "least_change_taken_as_resolved": "7%"}, "dielectric constant κ": {"bar": "missed, with an error in a change of 37% (45% among films), against a bar of 15% and 90% for predicting no change", "least_change_taken_as_resolved": "57%"}, "mean bond length": {"bar": "missed, with an error in a change of 2.7% among films, against a bar of 2% and 22% for predicting no change", "least_change_taken_as_resolved": "4%"}, "mean coordination number": {"bar": "missed, with an error in a change of 13% (15% among films), against a bar of 10% and 69% for predicting no change", "least_change_taken_as_resolved": "17%"}}}, "atoms_in_the_cell": {"Ga": 11, "In": 3, "O": 57, "Zn": 20, "Zr": 8}, "density_g_per_cm3": 5.418, "youngs_modulus_gpa": 94.038, "mean_coordination": 4.738, "mean_bond_length_angstrom": 2.012, "formation_energy_ev_per_atom": -2.164, "static_dielectric_constant": 13.621, "refractive_index": 2.041, "bulk_modulus_gpa": 59.109, "shear_modulus_gpa": 38.077, "electronic_dielectric_constant": 4.02, "hse06_gap_between_levels_at_gamma_ev": 3.448, "failures": [], "structure_from_the_learned_potential": {"cubic_cell_side_angstrom": 10.825, "positions_angstrom": {"Ga": [[6.225, 8.886, 3.743], [4.053, 10.609, 4.277], [7.307, 6.751, 8.389], [0.504, 2.833, 2.433], [3.878, 9.647, 9.246], [2.244, 7.433, 8.911], [8.832, 1.114, 6.591], [8.723, 9.34, 8.606], [9.948, 0.582, 0.313], [6.501, 8.677, 10.6], [0.863, 10.207, 2.93]], "In": [[9.105, 8.977, 5.537], [6.282, 1.051, 8.87], [8.668, 0.599, 3.115]], "O": [[0.405, 4.703, 5.686], [7.075, 0.7, 6.825], [7.833, 9.749, 4.137], [6.408, 4.7, 2.12], [3.603, 6.947, 1.431], [0.924, 0.841, 10.768], [0.215, 6.512, 0.518], [0.515, 8.779, 1.84], [4.837, 10.588, 7.91], [5.997, 7.151, 9.675], [9.136, 2.079, 10.542], [5.111, 9.325, 5.164], [7.62, 8.008, 1.038], [3.161, 5.456, 6.396], [9.032, 10.247, 1.444], [9.412, 1.711, 4.889], [6.009, 7.112, 3.527], [3.689, 1.698, 1.471], [7.189, 3.018, 8.969], [1.671, 2.846, 3.857], [10.061, 4.086, 2.87], [5.987, 5.668, 7.381], [2.625, 3.073, 8.973], [2.809, 5.752, 9.567], [7.512, 8.316, 7.149], [4.075, 4.327, 3.622], [9.764, 2.439, 7.423], [1.391, 3.516, 0.961], [10.039, 7.235, 5.825], [5.324, 4.313, 10.436], [6.87, 3.327, 5.224], [1.422, 0.188, 7.716], [8.932, 7.566, 9.247], [1.063, 6.644, 7.82], [3.327, 0.646, 9.548], [1.47, 6.049, 3.577], [9.5, 10.258, 7.146], [2.068, 2.977, 6.476], [0.193, 4.406, 9.045], [4.837, 9.484, 0.052], [0.057, 9.917, 4.59], [3.722, 8.131, 8.016], [2.964, 0.392, 5.66], [10.777, 1.048, 2.407], [4.908, 2.457, 7.544], [2.234, 8.896, 9.992], [9.392, 6.845, 2.563], [10.015, 9.776, 9.987], [4.922, 1.52, 4.169], [7.558, 2.3, 2.505], [2.702, 10.045, 3.017], [8.367, 5.315, 4.552], [7.221, 9.987, 9.46], [8.51, 5.312, 7.833], [5.236, 9.975, 2.63], [8.495, 4.612, 10.821], [6.177, 1.522, 0.071]], "Zn": [[3.758, 8.91, 1.69], [1.188, 10.453, 5.959], [3.424, 2.337, 3.222], [1.591, 7.097, 1.873], [7.542, 6.235, 2.814], [10.027, 6.549, 7.792], [9.701, 5.247, 1.297], [0.987, 10.254, 9.375], [4.536, 6.066, 10.559], [5.923, 3.313, 3.507], [6.057, 9.589, 6.814], [5.793, 1.898, 5.899], [4.769, 5.886, 2.621], [5.538, 4.044, 8.503], [4.452, 6.722, 7.048], [5.199, 0.456, 1.232], [1.232, 5.053, 10.619], [8.498, 3.369, 3.989], [0.174, 2.725, 5.829], [7.385, 4.913, 6.187]], "Zr": [[2.386, 4.646, 4.722], [9.597, 8.267, 0.764], [10.274, 5.961, 4.331], [9.171, 3.519, 9.088], [3.11, 1.388, 7.529], [6.933, 3.372, 0.511], [1.824, 4.585, 7.825], [2.491, 2.043, 10.74]]}}, "structure_relaxed_by_dft": {"cubic_cell_side_angstrom": 10.757, "positions_angstrom": {"Ga": [[6.16, 8.749, 3.753], [4.022, 10.479, 4.268], [7.256, 6.704, 8.348], [0.475, 2.808, 2.402], [3.866, 9.609, 9.19], [2.256, 7.398, 8.868], [8.805, 1.12, 6.55], [8.677, 9.291, 8.554], [9.866, 0.601, 0.338], [6.463, 8.628, 10.57], [0.84, 10.142, 2.9]], "In": [[9.043, 8.91, 5.51], [6.224, 1.053, 8.818], [8.549, 0.571, 3.098]], "O": [[0.415, 4.681, 5.654], [7.052, 0.675, 6.785], [7.737, 9.665, 4.145], [6.364, 4.669, 2.081], [3.579, 6.885, 1.405], [0.918, 0.885, 10.701], [0.208, 6.492, 0.48], [0.503, 8.747, 1.773], [4.798, 10.548, 7.823], [5.955, 7.11, 9.63], [9.057, 2.133, 10.539], [5.012, 9.143, 5.183], [7.525, 7.906, 1.11], [3.158, 5.469, 6.325], [8.893, 10.166, 1.423], [9.343, 1.686, 4.827], [5.951, 6.973, 3.579], [3.66, 1.661, 1.519], [7.159, 2.993, 8.874], [1.592, 2.791, 3.874], [9.979, 4.071, 2.841], [5.93, 5.676, 7.3], [2.565, 3.054, 8.904], [2.814, 5.698, 9.48], [7.485, 8.261, 7.116], [4.037, 4.225, 3.579], [9.787, 2.426, 7.363], [1.398, 3.527, 0.97], [9.989, 7.191, 5.833], [5.28, 4.244, 10.357], [6.82, 3.315, 5.184], [1.482, 0.092, 7.706], [8.88, 7.523, 9.252], [1.079, 6.653, 7.737], [3.355, 0.675, 9.508], [1.46, 6.025, 3.531], [9.489, 10.192, 7.105], [2.114, 2.997, 6.401], [0.186, 4.453, 8.971], [4.816, 9.454, 0.072], [0.039, 9.821, 4.555], [3.715, 8.112, 7.965], [2.897, 0.423, 5.58], [10.666, 1.025, 2.368], [4.872, 2.456, 7.483], [2.256, 8.83, 10.004], [9.361, 6.83, 2.54], [9.947, 9.744, 9.938], [4.922, 1.449, 4.145], [7.486, 2.288, 2.483], [2.676, 9.939, 2.996], [8.312, 5.318, 4.509], [7.17, 9.93, 9.407], [8.455, 5.282, 7.779], [5.209, 9.866, 2.643], [8.423, 4.654, 10.697], [6.154, 1.505, 0.082]], "Zn": [[3.712, 8.852, 1.646], [1.17, 10.324, 5.949], [3.341, 2.22, 3.293], [1.58, 7.067, 1.842], [7.491, 6.225, 2.711], [9.982, 6.507, 7.803], [9.649, 5.209, 1.266], [0.994, 10.173, 9.381], [4.528, 6.008, 10.482], [5.86, 3.259, 3.464], [6.034, 9.532, 6.772], [5.77, 1.878, 5.86], [4.727, 5.803, 2.582], [5.505, 4.051, 8.418], [4.444, 6.79, 6.867], [5.195, 0.457, 1.279], [1.249, 5.041, 10.544], [8.432, 3.37, 3.964], [0.235, 2.68, 5.694], [7.313, 4.929, 6.114]], "Zr": [[2.385, 4.626, 4.679], [9.509, 8.198, 0.748], [10.216, 5.954, 4.315], [9.124, 3.521, 9.0], [3.091, 1.391, 7.474], [6.933, 3.342, 0.511], [1.823, 4.584, 7.749], [2.508, 2.057, 10.692]]}}, "run_times": ["r²SCAN response to a field in our DFT code, 4 runs (99 to 101 atoms): 26 to 32 s each on one H100."]}